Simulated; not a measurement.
{"title": "Selective deposition: Ru(tmm)(CO)₃ [tricarbonyl(trimethylenemethane)ruthenium] on a layer of the inhibitor Hthd [2,2,6,6-tetramethyl-3,5-heptanedione (enol)] on amorphous Si₃N₄ with 4.3 NH₂ and 4.3 NH per nm²", "layer": {"each_molecule_binds_by": "Hthd + NH₂* → C₁₁H₁₉O₂* + NH₃", "molecules_in_the_full_cell": 2, "molecules_per_nm2": 1.7, "note": "The layer is taken as given here, whether or not it would form and last at a process's temperature."}, "notation": "A star marks what is bound to the surface, and an inhibitor's group is written as its formula in square brackets.", "series": [{"series": "Selective deposition: Ru(tmm)(CO)₃ [tricarbonyl(trimethylenemethane)ruthenium] on a layer of Hthd [2,2,6,6-tetramethyl-3,5-heptanedione (enol)] on each surface", "what_changes": "the surface"}, {"series": "Selective deposition: each precursor on a layer of Hthd [2,2,6,6-tetramethyl-3,5-heptanedione (enol)] on amorphous Si₃N₄ with 4.3 NH₂ and 4.3 NH per nm²", "what_changes": "the precursor"}, {"series": "Selective deposition: Ru(tmm)(CO)₃ [tricarbonyl(trimethylenemethane)ruthenium] on a layer of each inhibitor on amorphous Si₃N₄ with 4.3 NH₂ and 4.3 NH per nm²", "what_changes": "the inhibitor"}], "method": {"slab": "The slab was cut from a glass that learned NEP potentials quenched from the melt, and that r²SCAN+rVV10 relaxed to zero stress. Its lower part is held, and the cut bonds there are capped with H. The learned PET-MAD-S 1.6 annealed both the glass and the slab's top, and r²SCAN+rVV10 then chose among several forms. Learned potentials proposed the layer's packing. For this record DFT relaxed all but the 39 held atoms of the slab's 163 (Si₃₁C₂₂H₆₂N₄₄O₄), in a periodic cell of 10.73 by 10.87 Å at 87° (1.16 nm²) that is 30 Å high. Those atoms and that height are the full layer's.", "dft": "Plane-wave PAW DFT, with a cutoff of 540 eV (around which the plane waves fade out), the Γ point alone, Gaussian smearing of 0.01 eV and a dipole correction. Each gas is one molecule in a box, at the same cutoff. Structures were converged on r²SCAN+rVV10's own forces, to 0.05 eV/Å, or at worst 0.1, unless a doubt says otherwise, by our optimiser, in which a learned potential only chooses the next point. Each energy is then a single point with a search for lower electronic states, magnetic ones included. The values in HSE06-D3(BJ), optB88-vdW, rev-vdW-DF2 and ωB97M-V are such single points on r²SCAN+rVV10's structures, and not those methods' own minima or saddles.", "search": "The structures were proposed by the potential PET-MAD (PET-MAD-S 1.6, learned from r²SCAN without spin), with D3(BJ) added. For binding, the whole precursor was dropped on the layer from up to 32 starts, and the lowest were briefly annealed with the layer. A reaction's own start counts as bound too, unless the potential's way in to it has a hump that would hinder it. A lower start behind such a hump is noted, or listed as a reaction if it binds by over 1.8 eV. Each search's energies count from the lowest, in DFT, of a few forms of the layer alone, among them any lower one that it had itself made. These reactions were searched, unless a note says otherwise: the sort that is fastest on the clean face and up to two others, at the roomiest places that the layer leaves, and the likeliest of a few sorts of attack on the inhibitor. For each, the precursor was lowered into the layer from up to 32 starts, held with its bonds half made, and annealed. The lowest structures were climbed to saddles, or scanned along those bonds. Where the top was low, the precursor was also drawn back out by stages, to look for a higher point on its way in. DFT then converged the best path's top and its products, but didn't follow the path between them. A saddle has a negative curvature in DFT along the reacting bonds, and may have soft unstable motions besides. Where none was reached, the top is a structure that springs held, without the springs' energy, which can lie above or below the true saddle. Where the way in has a top too, the values are for the one whose free energy at 500 K is estimated to be higher, and each rate takes whichever is higher by its own method and temperature. A second learned potential also annealed some of the best structures, and its structure is used where DFT found that clearly lower. A lower pose or path, or another reaction altogether, may exist.", "warnings": "The optimiser's points go through the program's interface for dynamics, which can warn of a trajectory's energy whenever the search jumps to an unrelated structure. A real change of electronic state at a given structure shows against its single point, and is then listed as a doubt.", "states": "All of these are r²SCAN+rVV10's, unless a key names another method. An atom's number is its place in the cell, and a bonded neighbour is any atom within about 1.3 times the sum of the covalent radii, which at a saddle can be a mere contact. Energies count from the surface before the step, with any arriving gas far away. A slab's gap and edges are those of the whole thin slab at its k-points, surface states and underside included, so they aren't the material's own. The dipole is the whole cell's, and is positive where its positive end is on top. The room above a site is the mean distance to the inhibitors' nearest heavy atom from points 1.5, 3 and 4.5 Å above it, each counted up to 6 Å. Positions are those of the precursor and the atoms that hold it, with the vacuum along +z.", "rates": "Rates are by transition-state theory, from each named method's energies on r²SCAN+rVV10's structures, with a value for each temperature. The spread is the range of the methods' logarithms. rev-vdW-DF2 and optB88-vdW are close kin, so their agreement shows little. Gases are ideal, with their translation, rigid rotation, symmetry number and spin. Estimated vibrations come from a rule of ours, which turns a gas's rigid motions into soft vibrations and is fitted to calculated ones, so their prefactors are only typical ones. On 919 calculated states, most of them outside that fit, it misses the free energy's thermal part by 12% on average (about 13-fold in a rate at 280 °C), and by far more with bulky ligands, so it's shifted to match a like calculated state where there is one. For a bulky precursor that is bonded or reacting on an insulator's layer, that shift instead comes from fits of ours to how tightly its structure is held, made on about 4,000 calculated states. With each face left out in turn, they miss those states' thermal part by 5% on average (about threefold in a rate at 250 °C). They're less sure in the most crowded states, and at a top that is no saddle. Every site is taken to cover 0.2 nm², to match the calculated one, to ignore its neighbours and to trap each molecule that strikes it while it's empty. Desorption follows from that by detailed balance. “At once” marks a constant over kT/h, about 10¹³ s⁻¹, where this theory fails and no spread is given. A reaction's rate is how fast an unreacted site is converted for good, if that were its only reaction. A product can fall back until its by-product leaves, or until a further step uses it up, which is assumed to take a second. Only the time that a site spends unreacted is counted, so a rate can exceed that step's. The rate includes the wait for a molecule, so it can't exceed the collisions, and methods that all reach that limit may still differ on the barrier. Tunnelling, other conformers and a weakly bound molecule's free gliding are left out, so the spread isn't the whole error. These are single steps on an ideal face, and not rates of growth."}, "known_errors": ["This method's transition states missed our check against measurements: r²SCAN+rVV10 put 18 of 19, mostly of small molecules on silicon and metals, lower against the gas than experiments do, and was off by 0.38 eV on average (76% of their mean size, or 3.7 decades in a rate at 250 °C), and rev-vdW-DF2 by 0.30 eV (59%). A second check judged r²SCAN+rVV10's mean errors by pass marks that we fixed beforehand. Its measurements are mostly of small molecules, and its desorptions mostly of weakly bound ones, near 200 K. The 55 free-energy barriers to desorption from metals were 22% off, mostly too high, which passes, but is no better than guessing one value for all (rev-vdW-DF2 was 30% off, mostly too low, and misses). Without Au and Ag r²SCAN+rVV10's error is 32%, which would miss. The 31 on bare oxides and graphite were 18% off, which passes (rev-vdW-DF2 was 29% off, and misses). The 20 prefactors of desorption were 1.5 decades off, mostly too high, which only just passes, but is no better than guessing one value for all. The 16 free-energy barriers to a first reaction on metals were 26% off, mostly too low, which misses (rev-vdW-DF2 was 26% off, mostly too low, and misses). The 14 free-energy barriers to a layer's decomposition on metals were 51% off, mostly too high, which misses, and is no better than guessing one value for all (rev-vdW-DF2 was 50% off, and misses). The worst was four times too high, in a perfect layer that left its fragments no free site, and 3 more layers gave no value. The 10 chances that a precursor reacts at a collision were 4.2 decades off, too high in 8, which misses, and is no better than guessing one value for all (rev-vdW-DF2 was 4.0 decades off, too high in 8, and misses). About half of those references are our estimates from the dose that saturates a face, whereas the calculation is for its best site. The 12 chances that H₂ or CH₄ reacts at a collision with a metal were 1.6 decades off, too high in 12, which passes (rev-vdW-DF2 was 1.0 decades off, too high in 10, and passes). The 43 full layers' densities were 27% off, which misses. On metals the outcome was right for 42 of 43 molecules that react on heating, and 18 of 27 that leave whole, which misses. Another 5 of its slowest cases hadn't ended. No rate was checked for a precursor of Mo, Ru or Hf, on a native oxide, or for any precursor on a layer.", "The layer is one packing in a small periodic cell, on an ideal slab, and a missing molecule repeats in every cell. A real layer has a range of gaps, and boundaries and dirt, and can spread aside to make room. A co-reactant can also change it, as by hydrolysing a silane's remaining ligands. So these numbers don't say whether a real film grows. No barrier in a layer has been checked against a measurement.", "Forty cases on layers were searched again, from another seed and with twice the effort. In r²SCAN+rVV10, 76 bound states moved by 0.06 eV on average (5% of the binding), and three were lower by 0.2 to 0.9 eV. 126 reactions' tops moved by 0.15 eV (13% of their mean distance from the gas's level): 12 were lower by 0.2 to 1.3 eV, and 14 higher by 0.2 to 1.0. So the fastest rate at 250 °C moved over a hundredfold on 17 of 75 faces. Both searches share their potentials and their rules for sites, and can miss the same path.", "Outside the rates, energies are electronic ones, extrapolated to no smearing, with no zero-point, thermal or entropy terms and no spin–orbit coupling. They hold for this slab and coverage, and the slab's size wasn't varied for this case.", "These are calculated steps on ideal slabs, and no forecast of whether or where a film grows, even where the methods agree. A rule that we built on such steps called 22 of 50 published cases of selective deposition rightly (44%), where always saying “no selectivity” gets 25.", "The Si₃N₄ slab isn't in its lowest form. The values here count from the slab as it was prepared, unless they say otherwise."], "doubts": ["This is one patch of 1.2 nm² of one glass, whose sites differ from each other and from other patches'. Its top has tetrahedra that share an edge, which may be unusually reactive."], "on_the_full_layer": {"the_layer_alone": {"room_above_the_roomiest_site_Å": 2.8, "gap_eV": {"r²SCAN+rVV10": 2.46, "HSE06-D3(BJ)": 3.51}, "band_edges_from_the_vacuum_eV": {"r²SCAN+rVV10": {"highest_filled": -4.31, "lowest_empty": -1.85}, "HSE06-D3(BJ)": {"highest_filled": -4.91, "lowest_empty": -1.4}}, "dipole_e_Å": 0.61}, "binding": {"value": {"quantity": "adsorption energy of the whole precursor, which is negative where it binds", "eV": {"r²SCAN+rVV10": -0.52, "HSE06-D3(BJ)": -0.51, "optB88-vdW": -0.69, "rev-vdW-DF2": -0.45, "ωB97M-V": -0.59}, "agreement": "The slab's 5 methods with dispersion agree on the sign, and span 0.24 eV, or 46% of r²SCAN+rVV10's value."}, "held_by": "no bond or hydrogen bond, going by distances", "shortest_distances_Å": {"its H to an inhibitor's H": 2.26}, "height_of_its_Ru_above_the_undisturbed_layer's_highest_heavy_atom_Å": 2.1, "bader_charge_of_the_bound_molecule_e": -0.01}, "reactions": [{"sort": "loss of its CO to the gas", "equation": "Ru(tmm)(CO)₃ → Ru(tmm)(CO)₂* + CO"}, {"sort": "addition of the face's N–H to its tmm ligand and its Ru", "equation": "N–H* + Ru(tmm)(CO)₃ → N–Ru(CO)₃(tmm·H)*"}, {"sort": "an attack at a lone pair of the inhibitor's O", "equation": "[C₁₁H₁₉O₂]* + Ru(tmm)(CO)₃ → [C₁₁H₁₉O₂]Ru(tmm)(CO)₂* + CO", "outcome": "DFT converged a saddle. On the way in between the inhibitors, the potential found no hump that lay above both its own top of the reaction and a level 1.1 eV under the gas.", "doubts": ["Some of these results are doubtful; see the notes after them."], "values": [{"quantity": "energy of the saddle, from the layer and the gas apart", "eV": {"r²SCAN+rVV10": 2.06, "HSE06-D3(BJ)": 2.1, "optB88-vdW": 1.85, "rev-vdW-DF2": 2.13, "ωB97M-V": 1.82}, "agreement": "The slab's 5 methods with dispersion agree on the sign, and span 0.31 eV, or 15% of r²SCAN+rVV10's value."}, {"quantity": "barrier, from the bound precursor to the saddle", "eV": {"r²SCAN+rVV10": 2.58, "HSE06-D3(BJ)": 2.61, "optB88-vdW": 2.53, "rev-vdW-DF2": 2.58, "ωB97M-V": 2.41}, "agreement": "The slab's 5 methods with dispersion span 0.20 eV, or 8% of r²SCAN+rVV10's value."}, {"quantity": "reaction energy with all the products on the surface, from the layer and the gas apart", "eV": {"r²SCAN+rVV10": 1.6, "HSE06-D3(BJ)": 1.64, "optB88-vdW": 1.41, "rev-vdW-DF2": 1.68, "ωB97M-V": 1.34}, "agreement": "The slab's 5 methods with dispersion agree on the sign, and span 0.34 eV, or 21% of r²SCAN+rVV10's value."}, {"quantity": "reaction energy with its last product in the gas, from the layer and the gas apart", "eV": {"r²SCAN+rVV10": 1.62, "HSE06-D3(BJ)": 1.65, "optB88-vdW": 1.48, "rev-vdW-DF2": 1.68, "ωB97M-V": 1.36}, "agreement": "The slab's 5 methods with dispersion agree on the sign, and span 0.32 eV, or 20% of r²SCAN+rVV10's value."}], "states": [{"state": "the reaction's top", "energy_eV": 2.06, "lengths_Å": {"Ru164–O105": 2.73, "Ru164–C175": 2.79}, "height_of_its_Ru_above_the_undisturbed_layer's_highest_heavy_atom_Å": 2.1, "bonded_neighbours_Å": {"O105": "C104 1.24", "Ru164": "C177 1.87, C179 1.89, C166 2.07, C168 2.13, C165 2.25, C167 2.33", "C175": "O176 1.13"}, "bader_charges_e": {"O105": -1.2, "Ru164": 0.88, "C175": 1.17}, "gap_eV": {"r²SCAN+rVV10": 2.3, "HSE06-D3(BJ)": 3.33}, "dipole_e_Å": -0.01}, {"state": "the products on the surface", "energy_eV": 1.6, "lengths_Å": {"Ru164–O105": 2.22, "Ru164–C175": 4.1}, "height_of_its_Ru_above_the_undisturbed_layer's_highest_heavy_atom_Å": 1.9, "bonded_neighbours_Å": {"O105": "C104 1.25, Ru164 2.22", "Ru164": "C179 1.88, C177 1.88, C166 2.07, C168 2.16, C165 2.25, C167 2.27, O105 2.22", "C175": "O176 1.13"}, "bader_charges_e": {"O105": -1.19, "Ru164": 0.94, "C175": 1.21}, "gap_eV": {"r²SCAN+rVV10": 2.43, "HSE06-D3(BJ)": 3.34}, "dipole_e_Å": -0.34}, {"state": "the surface without what leaves", "energy_eV": 1.62, "lengths_Å": {"Ru164–O105": 2.19}, "height_of_its_Ru_above_the_undisturbed_layer's_highest_heavy_atom_Å": 1.6, "bonded_neighbours_Å": {"O105": "C104 1.25, Ru164 2.19", "Ru164": "C179 1.87, C177 1.88, C166 2.07, C168 2.16, C167 2.25, C165 2.27, O105 2.19"}, "bader_charges_e": {"O105": -1.2, "Ru164": 0.94}, "gap_eV": {"r²SCAN+rVV10": 2.39, "HSE06-D3(BJ)": 3.3}, "dipole_e_Å": -0.36}], "positions_Å": {"the reaction's top": "C104 -1.42 1.53 17.23; O105 -2.00 2.23 18.08; Ru164 -1.58 2.55 20.76; C165 -3.27 1.34 21.62; C166 -2.74 2.36 22.47; C167 -3.03 3.71 22.16; C168 -1.36 2.14 22.83; H169 -3.01 0.31 21.83; H170 -4.23 1.50 21.14; H171 -2.53 4.49 22.72; H172 -4.00 3.96 21.75; H173 -0.85 2.91 23.39; H174 -1.03 1.13 23.04; C175 -3.58 3.82 19.28; O176 -4.63 3.43 19.15; C177 -0.53 1.08 20.27; O178 0.13 0.14 20.16; C179 -0.19 3.83 20.63; O180 0.69 4.56 20.67"}, "notes_on_the_results": {"doubts": ["Its saddle wasn't followed down to the reactants and the products."]}}], "not_searched": ["The clean face's reaction Ru(tmm)(CO)₃ → RuC₇H₆O₃(NH₂)*, with what it took from the face in brackets wasn't searched here."], "rates": {"celsius": [150, 250, 350], "gas_pressure_Pa": 10, "log10_collisions_with_a_site_per_second": [4.2, 4.2, 4.1], "the_whole_molecule": {"vibrations": "estimated", "entropy_of_adsorption_J_per_mol_K_at_250_C_and_1_bar": -184, "desorption": {"log10_rate_constant_per_second": {"r²SCAN+rVV10": [12.6, "at once", "at once"], "rev-vdW-DF2": ["at once", "at once", "at once"], "optB88-vdW": [10.7, 12.0, 12.9], "HSE06-D3(BJ)": [12.8, "at once", "at once"], "ωB97M-V": [11.8, 12.9, "at once"]}}, "log10_share_of_sites_taken_if_it_did_not_react": {"r²SCAN+rVV10": [-8.4, -9.4, -10.1], "rev-vdW-DF2": [-9.3, -10.1, -10.7], "optB88-vdW": [-6.5, -7.9, -8.8], "HSE06-D3(BJ)": [-8.6, -9.6, -10.2], "ωB97M-V": [-7.6, -8.8, -9.5], "spread": [2.8, 2.2, 1.9]}}, "reactions": [{"equation": "Ru(tmm)(CO)₃ → Ru(tmm)(CO)₂* + CO"}, {"equation": "N–H* + Ru(tmm)(CO)₃ → N–Ru(CO)₃(tmm·H)*"}, {"equation": "[C₁₁H₁₉O₂]* + Ru(tmm)(CO)₃ → [C₁₁H₁₉O₂]Ru(tmm)(CO)₂* + CO, where the inhibitor's group is in square brackets", "vibrations": "estimated", "over_its_transition_state_from_the_bound_molecule": {"log10_prefactor_per_second_at_250_C": 13.3, "arrhenius_activation_energy_eV_at_250_C": {"r²SCAN+rVV10": 2.56, "rev-vdW-DF2": 2.56, "optB88-vdW": 2.51, "HSE06-D3(BJ)": 2.58, "ωB97M-V": 2.39}, "log10_rate_constant_per_second": {"r²SCAN+rVV10": [-17.1, -11.3, -7.3], "rev-vdW-DF2": [-17.1, -11.3, -7.3], "optB88-vdW": [-16.5, -10.8, -7.0], "HSE06-D3(BJ)": [-17.4, -11.6, -7.6], "ωB97M-V": [-15.1, -9.7, -6.0], "spread": [2.3, 1.9, 1.6]}}, "log10_reverse_rate_constant_per_second": {"r²SCAN+rVV10": [7.3, 8.3, 9.0], "rev-vdW-DF2": [7.4, 8.4, 9.1], "optB88-vdW": [7.5, 8.4, 9.1], "HSE06-D3(BJ)": [7.2, 8.2, 8.9], "ωB97M-V": [7.0, 8.0, 8.8], "spread": [0.5, 0.4, 0.3]}, "desorption_of_its_by_product": "at once", "log10_chance_that_a_colliding_molecule_reacts_before_it_leaves": {"r²SCAN+rVV10": [-29.8, -24.9, -21.6], "rev-vdW-DF2": [-30.6, -25.6, -22.1], "optB88-vdW": [-27.3, -22.9, -19.9], "HSE06-D3(BJ)": [-30.2, -25.3, -21.9], "ωB97M-V": [-26.9, -22.6, -19.6], "spread": [3.7, 3.0, 2.5]}, "log10_rate_per_site_per_second_if_it_were_the_only_reaction": {"r²SCAN+rVV10": [-25.5, -20.7, -17.4], "rev-vdW-DF2": [-26.4, -21.4, -18.0], "optB88-vdW": [-23.0, -18.7, -15.7], "HSE06-D3(BJ)": [-26.0, -21.1, -17.8], "ωB97M-V": [-22.7, -18.4, -15.5], "spread": [3.7, 3.0, 2.5]}}]}}, "on_the_layer_with_one_molecule_missing": {"the_layer_alone": {"room_above_the_roomiest_site_Å": 4.8, "gap_eV": {"r²SCAN+rVV10": 2.69, "HSE06-D3(BJ)": 3.73}, "band_edges_from_the_vacuum_eV": {"r²SCAN+rVV10": {"highest_filled": -4.55, "lowest_empty": -1.87}, "HSE06-D3(BJ)": {"highest_filled": -5.18, "lowest_empty": -1.44}}, "dipole_e_Å": 0.47}, "binding": {"value": {"quantity": "adsorption energy of the whole precursor, which is negative where it binds", "eV": {"r²SCAN+rVV10": -0.77, "HSE06-D3(BJ)": -0.79, "optB88-vdW": -0.95, "rev-vdW-DF2": -0.62, "ωB97M-V": -0.89}, "agreement": "The slab's 5 methods with dispersion agree on the sign, and span 0.33 eV, or 43% of r²SCAN+rVV10's value."}, "held_by": "no bond or hydrogen bond, going by distances", "shortest_distances_Å": {"its H to an inhibitor's H": 2.13}, "height_of_its_Ru_above_the_undisturbed_layer's_highest_heavy_atom_Å": -1.0, "bader_charge_of_the_bound_molecule_e": -0.03, "notes_on_the_results": {"doubts": ["The search met a form of the layer that lies 0.19 eV below the one that it was given, and its energies count from that."]}}, "reactions": [{"sort": "loss of its CO to the gas", "equation": "Ru(tmm)(CO)₃ → Ru(tmm)(CO)₂* + CO", "outcome": "DFT converged a saddle, which in the learned potential leads from the whole precursor to the products. On the way in between the inhibitors, the potential found no hump that lay above both its own top of the reaction and a level 1.1 eV under the gas.", "values": [{"quantity": "energy of the saddle, from the layer and the gas apart", "eV": {"r²SCAN+rVV10": 1.14, "HSE06-D3(BJ)": 1.05, "optB88-vdW": 0.83, "rev-vdW-DF2": 1.25, "ωB97M-V": 0.82}, "agreement": "The slab's 5 methods with dispersion agree on the sign, and span 0.43 eV, or 38% of r²SCAN+rVV10's value."}, {"quantity": "barrier, from the bound precursor to the saddle", "eV": {"r²SCAN+rVV10": 1.91, "HSE06-D3(BJ)": 1.84, "optB88-vdW": 1.78, "rev-vdW-DF2": 1.88, "ωB97M-V": 1.71}, "agreement": "The slab's 5 methods with dispersion span 0.20 eV, or 10% of r²SCAN+rVV10's value."}, {"quantity": "that top less the same reaction's on the clean face, each from its own reactants apart, in its own cell and at its own best site, which needn't be the same one", "eV": {"r²SCAN+rVV10": 0.22, "HSE06-D3(BJ)": 0.21, "optB88-vdW": 0.12, "rev-vdW-DF2": 0.27, "ωB97M-V": -0.03}, "agreement": "The slab's 5 methods with dispersion lie on both sides of zero, and span 0.30 eV, or 136% of r²SCAN+rVV10's value."}, {"quantity": "reaction energy with all the products on the surface, from the layer and the gas apart", "eV": {"r²SCAN+rVV10": 0.58, "HSE06-D3(BJ)": 0.44, "optB88-vdW": 0.33, "rev-vdW-DF2": 0.75, "ωB97M-V": 0.13}, "agreement": "The slab's 5 methods with dispersion agree on the sign, and span 0.62 eV, or 107% of r²SCAN+rVV10's value."}, {"quantity": "reaction energy with its last product in the gas, from the layer and the gas apart", "eV": {"r²SCAN+rVV10": 0.84, "HSE06-D3(BJ)": 0.72, "optB88-vdW": 0.66, "rev-vdW-DF2": 0.99, "ωB97M-V": 0.42}, "agreement": "The slab's 5 methods with dispersion agree on the sign, and span 0.57 eV, or 68% of r²SCAN+rVV10's value."}], "states": [{"state": "the reaction's top", "energy_eV": 1.14, "lengths_Å": {"Ru135–N100": 2.89, "Ru135–C146": 2.9}, "height_of_its_Ru_above_the_undisturbed_layer's_highest_heavy_atom_Å": -1.9, "bonded_neighbours_Å": {"N100": "H101 1.01, H102 1.02, Si64 1.74", "Ru135": "C150 1.88, C148 1.88, C137 2.06, C139 2.12, C136 2.26, C138 2.27", "C146": "O147 1.13"}, "bader_charges_e": {"N100": -1.55, "Ru135": 0.85, "C146": 1.17}, "gap_eV": {"r²SCAN+rVV10": 2.28, "HSE06-D3(BJ)": 3.32}, "dipole_e_Å": 0.19}, {"state": "the products on the surface", "energy_eV": 0.58, "lengths_Å": {"Ru135–N100": 2.29, "Ru135–C146": 4.48}, "height_of_its_Ru_above_the_undisturbed_layer's_highest_heavy_atom_Å": -2.7, "bonded_neighbours_Å": {"N100": "H102 1.02, H101 1.02, Si64 1.80, Ru135 2.29", "Ru135": "C150 1.87, C148 1.88, C137 2.05, C139 2.17, C138 2.21, C136 2.25, N100 2.29", "C146": "O147 1.13"}, "bader_charges_e": {"N100": -1.48, "Ru135": 0.9, "C146": 1.22}, "gap_eV": {"r²SCAN+rVV10": 3.03, "HSE06-D3(BJ)": 4.09}, "dipole_e_Å": 0.05}, {"state": "the surface without what leaves", "energy_eV": 0.84, "lengths_Å": {"Ru135–N100": 2.29}, "height_of_its_Ru_above_the_undisturbed_layer's_highest_heavy_atom_Å": -2.7, "bonded_neighbours_Å": {"N100": "H102 1.02, H101 1.02, Si64 1.80, Ru135 2.29", "Ru135": "C150 1.87, C148 1.88, C137 2.05, C139 2.17, C138 2.21, C136 2.25, N100 2.29"}, "bader_charges_e": {"N100": -1.47, "Ru135": 0.9}, "gap_eV": {"r²SCAN+rVV10": 3.01, "HSE06-D3(BJ)": 4.07}, "dipole_e_Å": 0.06}], "positions_Å": {"the reaction's top": "Si64 7.94 7.52 12.54; N100 7.16 7.70 14.08; H101 7.27 8.65 14.43; H102 6.16 7.51 14.10; Ru135 5.84 6.93 16.54; C136 6.24 4.71 16.76; C137 4.95 5.09 16.28; C138 4.85 5.63 14.97; C139 4.18 5.82 17.26; H140 6.34 4.38 17.78; H141 6.98 4.35 16.06; H142 3.91 6.02 14.61; H143 5.54 5.27 14.21; H144 3.21 6.22 16.97; H145 4.26 5.54 18.31; C146 8.72 6.73 16.27; O147 9.43 5.93 15.89; C148 6.44 7.53 18.22; O149 6.69 7.83 19.30; C150 4.81 8.46 16.17; O151 4.01 9.27 16.00"}, "notes_on_the_results": {"doubts": ["The search met a form of the layer that lies 0.19 eV below the one that it was given, and its energies count from that."]}}, {"sort": "addition of the face's N–H to its tmm ligand and its Ru", "equation": "N–H* + Ru(tmm)(CO)₃ → N–Ru(CO)₃(tmm·H)*"}, {"sort": "an attack at a lone pair of the inhibitor's O", "equation": "[C₁₁H₁₉O₂]* + Ru(tmm)(CO)₃ → [C₁₁H₁₉O₂]Ru(tmm)(CO)₂* + CO", "outcome": "DFT converged a saddle. On the way in between the inhibitors, the potential found no hump that lay above both its own top of the reaction and a level 1.1 eV under the gas.", "doubts": ["Its by-product was started where a simple model of dispersion holds it well, so it may bind more strongly elsewhere on the surface.", "Some of these results are doubtful; see the notes after them."], "values": [{"quantity": "energy of the saddle, from the layer and the gas apart", "eV": {"r²SCAN+rVV10": 1.51, "HSE06-D3(BJ)": 1.53, "optB88-vdW": 1.2, "rev-vdW-DF2": 1.58, "ωB97M-V": 1.3}, "agreement": "The slab's 5 methods with dispersion agree on the sign, and span 0.38 eV, or 25% of r²SCAN+rVV10's value."}, {"quantity": "barrier, from the bound precursor to the saddle", "eV": {"r²SCAN+rVV10": 2.28, "HSE06-D3(BJ)": 2.32, "optB88-vdW": 2.15, "rev-vdW-DF2": 2.2, "ωB97M-V": 2.19}, "agreement": "The slab's 5 methods with dispersion span 0.17 eV, or 7% of r²SCAN+rVV10's value."}, {"quantity": "reaction energy with all the products on the surface, from the layer and the gas apart", "eV": {"r²SCAN+rVV10": 0.96, "HSE06-D3(BJ)": 0.9, "optB88-vdW": 0.62, "rev-vdW-DF2": 1.02, "ωB97M-V": 0.63}, "agreement": "The slab's 5 methods with dispersion agree on the sign, and span 0.40 eV, or 42% of r²SCAN+rVV10's value."}, {"quantity": "reaction energy with its last product in the gas, from the layer and the gas apart", "eV": {"r²SCAN+rVV10": 1.24, "HSE06-D3(BJ)": 1.21, "optB88-vdW": 0.97, "rev-vdW-DF2": 1.27, "ωB97M-V": 0.91}, "agreement": "The slab's 5 methods with dispersion agree on the sign, and span 0.36 eV, or 29% of r²SCAN+rVV10's value."}], "states": [{"state": "the reaction's top", "energy_eV": 1.51, "lengths_Å": {"Ru135–O108": 2.7, "Ru135–C146": 2.79}, "height_of_its_Ru_above_the_undisturbed_layer's_highest_heavy_atom_Å": -0.7, "bonded_neighbours_Å": {"O108": "C107 1.24", "Ru135": "C148 1.87, C150 1.89, C137 2.07, C139 2.13, C136 2.26, C138 2.30", "C146": "O147 1.14"}, "bader_charges_e": {"O108": -1.22, "Ru135": 0.9, "C146": 1.15}, "gap_eV": {"r²SCAN+rVV10": 2.38, "HSE06-D3(BJ)": 3.42}, "dipole_e_Å": 0.08}, {"state": "the products on the surface", "energy_eV": 0.96, "lengths_Å": {"Ru135–O108": 2.36, "Ru135–C146": 6.37}, "height_of_its_Ru_above_the_undisturbed_layer's_highest_heavy_atom_Å": -0.7, "bonded_neighbours_Å": {"O108": "C107 1.25, Ru135 2.36", "Ru135": "C148 1.87, C150 1.88, C137 2.07, C139 2.14, C138 2.26, C136 2.27, O108 2.36", "C146": "O147 1.13"}, "bader_charges_e": {"O108": -1.23, "Ru135": 0.91, "C146": 1.2}, "gap_eV": {"r²SCAN+rVV10": 2.31, "HSE06-D3(BJ)": 3.32}, "dipole_e_Å": -0.06}, {"state": "the surface without what leaves", "energy_eV": 1.24, "lengths_Å": {"Ru135–O108": 2.37}, "height_of_its_Ru_above_the_undisturbed_layer's_highest_heavy_atom_Å": -0.7, "bonded_neighbours_Å": {"O108": "C107 1.25, Ru135 2.37", "Ru135": "C148 1.87, C150 1.88, C137 2.07, C139 2.14, C138 2.27, C136 2.27, O108 2.37"}, "bader_charges_e": {"O108": -1.23, "Ru135": 0.91}, "gap_eV": {"r²SCAN+rVV10": 2.31, "HSE06-D3(BJ)": 3.32}, "dipole_e_Å": -0.05}], "notes_on_the_results": {"doubts": ["Its saddle wasn't followed down to the reactants and the products.", "The search met a form of the layer that lies 0.19 eV below the one that it was given, and its energies count from that."]}}], "not_searched": ["The clean face's reaction Ru(tmm)(CO)₃ → RuC₇H₆O₃(NH₂)*, with what it took from the face in brackets wasn't searched here."], "rates": {"celsius": [150, 250, 350], "gas_pressure_Pa": 10, "log10_collisions_with_a_site_per_second": [4.2, 4.2, 4.1], "the_whole_molecule": {"vibrations": "estimated", "entropy_of_adsorption_J_per_mol_K_at_250_C_and_1_bar": -184, "desorption": {"log10_prefactor_per_second_at_250_C": 17.6, "arrhenius_activation_energy_eV_at_250_C": {"r²SCAN+rVV10": 0.66, "rev-vdW-DF2": 0.51, "optB88-vdW": 0.84, "HSE06-D3(BJ)": 0.68, "ωB97M-V": 0.78}, "log10_rate_constant_per_second": {"r²SCAN+rVV10": [9.7, 11.2, 12.2], "rev-vdW-DF2": [11.4, 12.6, "at once"], "optB88-vdW": [7.5, 9.5, 10.7], "HSE06-D3(BJ)": [9.5, 11.0, 12.1], "ωB97M-V": [8.3, 10.1, 11.3], "spread": [3.9, 3.1, null]}}, "log10_share_of_sites_taken_if_it_did_not_react": {"r²SCAN+rVV10": [-5.5, -7.1, -8.1], "rev-vdW-DF2": [-7.2, -8.5, -9.3], "optB88-vdW": [-3.3, -5.3, -6.6], "HSE06-D3(BJ)": [-5.3, -6.9, -7.9], "ωB97M-V": [-4.1, -5.9, -7.1], "spread": [3.9, 3.2, 2.7]}}, "reactions": [{"equation": "Ru(tmm)(CO)₃ → Ru(tmm)(CO)₂* + CO", "vibrations": "estimated", "over_its_transition_state_from_the_bound_molecule": {"log10_prefactor_per_second_at_250_C": 13.0, "arrhenius_activation_energy_eV_at_250_C": {"r²SCAN+rVV10": 1.88, "rev-vdW-DF2": 1.84, "optB88-vdW": 1.75, "HSE06-D3(BJ)": 1.8, "ωB97M-V": 1.68}, "log10_rate_constant_per_second": {"r²SCAN+rVV10": [-9.3, -5.1, -2.1], "rev-vdW-DF2": [-8.9, -4.7, -1.9], "optB88-vdW": [-7.8, -3.8, -1.1], "HSE06-D3(BJ)": [-8.4, -4.3, -1.5], "ωB97M-V": [-7.0, -3.1, -0.5], "spread": [2.3, 2.0, 1.6]}}, "log10_reverse_rate_constant_per_second": {"r²SCAN+rVV10": [6.5, 7.7, 8.6], "rev-vdW-DF2": [7.2, 8.3, 9.1], "optB88-vdW": [7.2, 8.3, 9.0], "HSE06-D3(BJ)": [6.0, 7.3, 8.2], "ωB97M-V": [5.0, 6.5, 7.5], "spread": [2.2, 1.8, 1.6]}, "desorption_of_its_by_product": {"log10_rate_constant_per_second": {"r²SCAN+rVV10": ["at once", "at once", "at once"], "rev-vdW-DF2": ["at once", "at once", "at once"], "optB88-vdW": [12.2, 12.8, "at once"], "HSE06-D3(BJ)": [12.9, "at once", "at once"], "ωB97M-V": [12.8, "at once", "at once"]}}, "log10_chance_that_a_colliding_molecule_reacts_before_it_leaves": {"r²SCAN+rVV10": [-19.0, -16.3, -14.4], "rev-vdW-DF2": [-20.3, -17.3, -15.3], "optB88-vdW": [-15.3, -13.3, -11.8], "HSE06-D3(BJ)": [-17.9, -15.4, -13.6], "ωB97M-V": [-15.3, -13.2, -11.8], "spread": [5.0, 4.1, 3.5]}, "log10_rate_per_site_per_second_if_it_were_the_only_reaction": {"r²SCAN+rVV10": [-14.8, -12.1, -10.2], "rev-vdW-DF2": [-16.1, -13.2, -11.1], "optB88-vdW": [-11.1, -9.1, -7.7], "HSE06-D3(BJ)": [-13.7, -11.2, -9.5], "ωB97M-V": [-11.0, -9.1, -7.7], "spread": [5.1, 4.1, 3.4]}}, {"equation": "N–H* + Ru(tmm)(CO)₃ → N–Ru(CO)₃(tmm·H)*"}, {"equation": "[C₁₁H₁₉O₂]* + Ru(tmm)(CO)₃ → [C₁₁H₁₉O₂]Ru(tmm)(CO)₂* + CO, where the inhibitor's group is in square brackets", "vibrations": "estimated", "over_its_transition_state_from_the_bound_molecule": {"log10_prefactor_per_second_at_250_C": 12.7, "log10_rate_constant_per_second": {"r²SCAN+rVV10": [-14.2, -9.1, -5.6], "rev-vdW-DF2": [-13.2, -8.3, -4.9], "optB88-vdW": [-12.6, -7.8, -4.5], "HSE06-D3(BJ)": [-14.6, -9.4, -5.8], "ωB97M-V": [-13.1, -8.2, -4.8], "spread": [2.0, 1.6, 1.3]}}, "log10_rate_per_site_per_second_if_it_were_the_only_reaction": {"r²SCAN+rVV10": [-19.7, -16.1, -13.7], "rev-vdW-DF2": [-20.4, -16.7, -14.2], "optB88-vdW": [-15.9, -13.1, -11.1], "HSE06-D3(BJ)": [-19.8, -16.2, -13.7], "ωB97M-V": [-17.1, -14.1, -11.9], "spread": [4.5, 3.6, 3.1]}}]}}, "run_times": ["annealing of the layer with the learned potential PET-MAD and D3(BJ), 2 runs (134 to 163 atoms): 588 to 930 s each on 16 vCPUs (AMD EPYC).", "search for the precursor's poses on the layer with the learned potential PET-MAD and D3(BJ), 2 runs (151 to 180 atoms): 866 to 1,122 s each on 16 vCPUs (AMD EPYC).", "search for the precursor's reaction in the layer with the learned potential PET-MAD and D3(BJ), 6 runs (151 to 180 atoms): 1,758 to 4,616 s each on 16 vCPUs (AMD EPYC, Intel Xeon).", "r²SCAN+rVV10 relaxation of a molecule in the DFT code, with the learned potential PET-MAD choosing the steps, 2 runs (2 to 17 atoms): 14 to 42 s each on 8 vCPUs (AMD EPYC).", "r²SCAN+rVV10 single point of a molecule in the DFT code, with a search for lower electronic states, 2 runs (2 to 17 atoms): 18 to 45 s each on 8 vCPUs (AMD EPYC).", "r²SCAN+rVV10 relaxation, with the learned potential PET-MAD choosing the steps, 23 runs (134 to 180 atoms): 38 to 725 s each on 16 vCPUs (AMD EPYC, Intel Xeon).", "anneals by molecular dynamics, and relaxations with a learned potential, and not DFT, 7 runs (151 to 180 atoms): 75 to 214 s each on one shared H100.", "r²SCAN+rVV10 single point, with a search for lower electronic states, 18 runs (134 to 180 atoms): 70 to 572 s each on 16 vCPUs (AMD EPYC, Intel Xeon).", "r²SCAN+rVV10 held relaxation, with the learned potential PET-MAD choosing the steps, 2 runs (180 atoms): 64 to 199 s each on 16 vCPUs (AMD EPYC, Intel Xeon).", "r²SCAN+rVV10 search for a saddle in the DFT code, with the learned potential PET-MAD choosing the steps, 8 runs (151 to 180 atoms): 85 to 1,841 s each on 16 vCPUs (AMD EPYC, Intel Xeon).", "rev-vdW-DF2 single point, with a search for lower electronic states, 3 runs (134 to 163 atoms): 45 to 56 s each on 16 vCPUs (AMD EPYC).", "optB88-vdW single point, with a search for lower electronic states, 3 runs (134 to 163 atoms): 56 to 164 s each on 16 vCPUs (AMD EPYC, Intel Xeon).", "HSE06-D3(BJ) single point, with a search for lower electronic states, 3 runs (134 to 163 atoms): 172 to 266 s each on 16 vCPUs (AMD EPYC, Intel Xeon).", "ωB97M-V single point, with a search for lower electronic states, 3 runs (134 to 163 atoms): 540 to 2,255 s each on 16 vCPUs (AMD EPYC, Intel Xeon).", "rev-vdW-DF2 single point of a molecule in the DFT code, with a search for lower electronic states, 2 runs (2 to 17 atoms): 12 to 36 s each on 8 vCPUs (AMD EPYC).", "optB88-vdW single point of a molecule in the DFT code, with a search for lower electronic states, 2 runs (2 to 17 atoms): 10 to 38 s each on 8 vCPUs (AMD EPYC).", "HSE06-D3(BJ) single point of a molecule in the DFT code, with a search for lower electronic states (17 atoms): 16 s on one H200.", "ωB97M-V single point of a molecule in the DFT code, with a search for lower electronic states (17 atoms): 24 s on one H200.", "HSE06-D3(BJ) single point of a molecule in the DFT code, with a search for lower electronic states (2 atoms): 11 s on 8 vCPUs (AMD EPYC).", "ωB97M-V single point of a molecule in the DFT code, with a search for lower electronic states (2 atoms): 28 s on 8 vCPUs (AMD EPYC).", "rev-vdW-DF2 single points on 6 structures in the DFT code, with a search for lower electronic states (180 atoms): 991 s on 16 vCPUs (Intel Xeon).", "optB88-vdW single points on 6 structures in the DFT code, with a search for lower electronic states (180 atoms): 623 s on 16 vCPUs (Intel Xeon).", "HSE06-D3(BJ) single points on 6 structures in the DFT code, with a search for lower electronic states (180 atoms): 1,098 s on 16 vCPUs (AMD EPYC).", "ωB97M-V single points on 6 structures in the DFT code, with a search for lower electronic states (180 atoms): 6,359 s on 16 vCPUs (Intel Xeon).", "rev-vdW-DF2 single points on 9 structures in the DFT code, with a search for lower electronic states (151 atoms): 765 s on 16 vCPUs (Intel Xeon).", "optB88-vdW single points on 9 structures in the DFT code, with a search for lower electronic states (151 atoms): 920 s on 16 vCPUs (Intel Xeon).", "HSE06-D3(BJ) single points on 9 structures in the DFT code, with a search for lower electronic states (151 atoms): 4,408 s on 16 vCPUs (Intel Xeon).", "ωB97M-V single points on 9 structures in the DFT code, with a search for lower electronic states (151 atoms): 9,551 s on 16 vCPUs (Intel Xeon)."]}